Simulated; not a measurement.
{"formula": "MnCuSb2", "space_group": "P-3m1", "property": "magnetic ground state among collinear orders", "method": {"name": "r²SCAN", "program": "dft", "known_error": "On metals of V to Ni other than oxides and halides in our tests, it told rightly whether a magnet has a net moment or is an antiferromagnet in 82 of 96, made strong magnets' net moments 14% too large on average, and gave moments to 13 of 22 that have no magnetic order. Its competing phases and elements may have used any of our builds. Put on one zero, their energies agreed within 0.13 meV per atom in nine of ten, but about one magnetic run in fifty ended in another state."}, "notes": ["The moments are spins alone, and a site's is that within a sphere whose radius is about 0.4 of its atom's shortest bond.", "The values with spin–orbit coupling rest on a further run, with no atom moved and the spins started along c. All the others leave it out.", "Plain r²SCAN's moments in the antiferromagnetic metals that we tested were about right where the measured ones are large, but 1 to 2 μB too high where those are about 2 μB or less. Plain r²SCAN also gives moments, small or large, to many metals that have no magnetic order."], "caution": "Some of these results are doubtful; see the notes after them.", "values": {"magnetic_order": "antiferromagnetic", "kind_of_order_is_decided_in_this_method": true, "net_moment_μB_per_formula_unit": 0.0, "site_moments_μB": {"Mn": [3.67, -3.67], "Sb": [0.1, -0.1]}, "with_spin_orbit": {"sizes_of_spin_moments_μB": {"Mn": 3.66}}, "without_it_on_the_same_k_points": {"sizes_of_spin_moments_μB": {"Mn": 3.66}}, "list_of_orders": [{"order": "the ground state's order (spins opposed in none of the Mn–Mn pairs at 4.14 Å, all at 5.44 Å and none at 7.17 Å)", "energy_meV_per_magnetic_atom": -48}, {"order": "parallel spins", "energy_meV_per_magnetic_atom": 0}, {"order": "spins opposed in 2/3 of the Mn–Mn pairs at 4.14 Å, none at 5.44 Å and 1/3 at 7.17 Å", "energy_meV_per_magnetic_atom": 43}, {"order": "spins opposed in 2/3 of the Mn–Mn pairs at 4.14 Å, none at 5.44 Å and 2/3 at 7.17 Å", "energy_meV_per_magnetic_atom": 48}]}, "structure": {"cell": {"a": 4.136, "c": 5.46}, "sites": [["Mn", "1a", 0, 0, 0], ["Cu", "1b", 0, 0, 0.5], ["Sb", "2d", "1/3", "2/3", 0.248]], "relaxed_in": "r²SCAN", "starting_structure": "a calculated one, made by putting other elements into a structure from the Materials Project or the Crystallography Open Database and relaxing it with the learned potential PET-OMat"}, "ground_state": {"method": "r²SCAN", "program": "dft", "energy_above_hull_meV_per_atom": 45}, "notes_on_the_results": {"notes": ["By their coarse meshes of k-points, the list's energies can be several meV off.", "Spins are parallel out to 4.14 Å, and opposed in all of the Mn–Mn pairs at 5.46 Å and in all at 6.85 Å. The spins form alternating (001) layers, 5.5 Å apart.", "This is the lowest state found from six collinear starts. The list's distances and energies, per Mn, are from rougher runs with fewer k-points, on the structure relaxed from parallel spins. With the two compared states relaxed and with the full k-points, this state lies 48 meV per Mn below parallel spins. The list leaves out further states, from +51 up."]}}